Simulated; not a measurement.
{"formula": "Y5Mg4Al4", "space_group": "I4/m", "property": "orbital make-up of the electronic states", "method": {"name": "r²SCAN, with Löwdin's projections of the states", "program": "our DFT code", "known_error": "In our tests on 61 crystals, our DFT code and VASP agreed within 0.05 eV on a centre and 1 point on a share nine times in ten, but another choice of orbitals often changes a share by 10 to 60% of itself, and typically moves a centre by 0.1 eV, or by 0.3 for an early metal's d and 0.7 for a metal's p."}, "notes": ["Our DFT code projects the states on free atoms' orbitals, made orthogonal by Löwdin's method, and our own script averages over energy, so counts and shares are approximate.", "A shell's centre is the mean energy of the middle 80% of its filled states, over all its element's atoms, and its marks are the means around their 10% and 90% points. Its count includes its share of the bonds, so a formally empty shell has one too.", "Energies are from the Fermi level, and states are counted down to −17 eV. A shell may have gaps between its marks, so its centre is a mean and needn't be a level. Weight in a distant band can pull a mark far out, and the centre too.", "Densities of states are of both spins, and are converged to about 5%, except beside narrow peaks and in dips. Those at the Fermi level are averaged over about 0.1 eV, so beside a steep edge they take in its tail.", "The rest of the states lies in shells that aren't named, such as most elements' outer s, or in no orbital, as between the atoms. Most metals' empty p shells aren't projected on, so their neighbours' counts and shares take in part of that weight.", "The d shell of Y is wide enough to take in part of the neighbours' states, so its weight in the filled states and at the Fermi level can be too high."], "structure": {"cell": {"a": 12.022, "c": 4.483}, "sites": [["Y", "2a", 0, 0, 0], ["Y", "8h", 0.3016, 0.3737, 0], ["Mg", "8h", 0.1071, 0.5838, 0], ["Al", "8h", 0.0639, 0.2498, 0]], "relaxed_in": "r²SCAN", "starting_structure": "a calculated one from the Alexandria database"}, "values": {"filled_shells": {"Y 4d": {"electrons_per_atom": 2.0, "centre_eV": -1.35, "lower_mark_eV": -4.2, "upper_mark_eV": -0.2}, "Al 3p": {"electrons_per_atom": 3.0, "centre_eV": -1.63, "lower_mark_eV": -3.6, "upper_mark_eV": -0.4}}, "states_at_the_fermi_level_per_eV_per_atom": 0.61, "mean_states_per_eV_per_atom_in_ranges_from_the_fermi_level": {"−1.5 to 0 eV": 0.75, "−0.3 to 0 eV": 0.63, "0 to 0.3 eV": 0.75, "0 to 1.5 eV": 0.62}, "shares_at_the_fermi_level_percent": {"Y 4d": 61, "Al 3p": 22, "the rest": 17}, "states_at_the_fermi_level_per_eV_per_atom_of_its_element": {"Y 4d": 0.96, "Al 3p": 0.44}}, "ground_state": {"method": "r²SCAN", "program": "our DFT code", "energy_above_hull_meV_per_atom": 62, "magnetic_order": "none"}, "notes_on_the_results": {"notes": ["Within 1.5 eV of the Fermi level the density of states, per eV and atom and averaged over about 0.1 eV, is highest (1.00) at −0.70 eV. It stays above half of that from −1.73 to +0.88 eV, which reaches beyond those 1.5 eV. Within 1.5 eV of the Fermi level it is lowest (0.48) at +1.10 eV."]}, "run_times": {"this_property": ["Our DFT code, r²SCAN single point with density of states (13 atoms, 9×9×9 k-mesh, 16×16×16 k-mesh for the density of states): 77 s on 16 vCPUs (AMD EPYC)."]}}